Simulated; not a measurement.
{"formula": "Pd6PtAu5", "space_group": "Cmmm", "property": "orbital make-up of the electronic states", "method": {"name": "r²SCAN, with Löwdin's projections of the states", "program": "our DFT code", "known_error": "In our tests on 61 crystals, our DFT code and VASP agreed within 0.05 eV on a centre and 1 point on a share nine times in ten, but another choice of orbitals often changes a share by 10 to 60% of itself, and typically moves a centre by 0.1 eV, or by 0.3 for an early metal's d and 0.7 for a metal's p."}, "notes": ["Our DFT code projects the states on free atoms' orbitals, made orthogonal by Löwdin's method, and our own script averages over energy, so counts and shares are approximate.", "A shell's centre is the mean energy of the middle 80% of its filled states, over all its element's atoms, and its marks are the means around their 10% and 90% points. Its count includes its share of the bonds, so a formally empty shell has one too.", "Energies are from the Fermi level, and states are counted down to −12 eV. A shell may have gaps between its marks, so its centre is a mean and needn't be a level. Weight in a distant band can pull a mark far out, and the centre too.", "Densities of states are of both spins, and are converged to about 5%, except beside narrow peaks and in dips. Those at the Fermi level are averaged over about 0.1 eV, so beside a steep edge they take in its tail.", "The rest of the states lies in shells that aren't named, such as most elements' outer s, or in no orbital, as between the atoms. Most metals' empty p shells aren't projected on, so their neighbours' counts and shares take in part of that weight.", "These states are calculated without spin–orbit coupling, which would split Au 5d and Pt 5d."], "values": {"filled_shells": {"Pd 4d": {"electrons_per_atom": 9.4, "centre_eV": -2.14, "lower_mark_eV": -4.8, "upper_mark_eV": -0.5}, "Pt 5d": {"electrons_per_atom": 9.1, "centre_eV": -2.54, "lower_mark_eV": -5.1, "upper_mark_eV": -0.3}, "Au 5d": {"electrons_per_atom": 9.7, "centre_eV": -3.99, "lower_mark_eV": -5.6, "upper_mark_eV": -1.3}}, "states_at_the_fermi_level_per_eV_per_atom": 0.84, "mean_states_per_eV_per_atom_in_ranges_from_the_fermi_level": {"−1.5 to 0 eV": 1.76, "−0.3 to 0 eV": 1.39, "0 to 0.3 eV": 0.57, "0 to 1.5 eV": 0.33}, "shares_at_the_fermi_level_percent": {"Pd 4d": 63, "Pt 5d": 16, "Au 5d": 10, "the rest": 10}, "states_at_the_fermi_level_per_eV_per_atom_of_its_element": {"Pd 4d": 1.07, "Pt 5d": 1.66, "Au 5d": 0.21}}, "structure": {"cell": {"a": 3.992, "b": 12.062, "c": 7.963}, "sites": [["Pd", "4k", 0, 0, 0.245], ["Pd", "8n", 0, 0.3343, 0.2486], ["Pt", "2b", 0.5, 0, 0], ["Au", "2c", 0.5, 0, 0.5], ["Au", "4i", 0, 0.1659, 0], ["Au", "4j", 0, 0.1666, 0.5]], "relaxed_in": "r²SCAN", "starting_structure": "a calculated one from the Alexandria database"}, "ground_state": {"method": "r²SCAN", "program": "our DFT code", "energy_above_hull_meV_per_atom": 30, "magnetic_order": "none"}, "notes_on_the_results": {"notes": ["Within 1.5 eV of the Fermi level the density of states, per eV and atom and averaged over about 0.1 eV, is highest (1.96) at −0.90 eV. Within 1.5 eV of the Fermi level it is lowest (0.24) at the upper end of that range."]}, "run_times": {"this_property": ["Our DFT code, r²SCAN single point with density of states (12 atoms, 405 k-points, 2,601-point k-mesh for the density of states): 67 s on 16 vCPUs (Intel Xeon)."]}}